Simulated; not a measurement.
{"formula": "HgPSeS2", "space_group": "P-1", "property": "spin–orbit splittings at the band edges", "method": {"name": "r²SCAN with spin–orbit coupling", "program": "dft", "known_error": "In our tests on 11 semiconductors with no atom heavier than tellurium, r²SCAN's split-off energies were typically 5% under the measured ones (in Carrier and Wei, arXiv:cond-mat/0403409), while its gaps are usually too narrow, and its spin splittings have had only one test against measurement (Sakano et al., arXiv:1205.3005)."}, "notes": ["The bands, and so the gap, were made self-consistent with spin–orbit coupling, with no atom moved.", "The crystal has an inversion, which with time reversal keeps every level twofold, so no band's spins are split.", "Coordinates of k are in the reciprocal axes of the conventional cell.", "The remaining notes are on the crystal's structure and ground state.", "The gap in r²SCAN+rVV10 is typically 20 to 30% too narrow, by our tests."], "structure": {"cell": {"a": 6.272, "b": 6.627, "c": 7.12, "alpha": 68.79, "beta": 76.04, "gamma": 62.35}, "sites": [["Hg", "2i", 0.1397, 0.2194, -0.0121], ["P", "2i", 0.4989, 0.5509, 0.8287], ["Se", "2i", 0.1721, 0.8902, 0.7452], ["S", "2i", 0.2067, 0.4015, 0.3068], ["S", "2i", 0.4852, 0.2778, 0.7671]], "relaxed_in": "r²SCAN+rVV10", "starting_structure": "a calculated one, made by putting other elements into a structure from the Materials Project or the Crystallography Open Database and relaxing it with the learned potential PET-OMat"}, "values": {"r²SCAN_gap_without_the_coupling_eV": 1.79, "r²SCAN_gap_with_the_coupling_eV": 1.79, "valence_top_at": "zone-boundary point k = (0, 0, 0.5)", "conduction_bottom_at": "Γ", "valence_spin_splitting_meV": 0, "valence_spin_splitting_coefficient_α_eV_Å": 0, "conduction_spin_splitting_meV": 0, "conduction_spin_splitting_coefficient_α_eV_Å": 0}, "ground_state": {"method": "r²SCAN+rVV10", "program": "dft", "energy_above_hull_meV_per_atom": 0, "magnetic_order": "none"}, "notes_on_the_results": {"notes": ["Without the coupling, neither edge is a threefold level that lies clear of the other bands, so no split-off energy is given."]}, "run_times": {"this_property": ["r²SCAN single point (10 atoms, 48 k-points): 5 s on 4 vCPUs (AMD EPYC).", "r²SCAN single point (10 atoms, 180 k-points): 16 s on 16 vCPUs (Intel Xeon).", "r²SCAN single point with band energies (10 atoms, 48 k-points, bands at 154 k-points): 6 s on 16 vCPUs (AMD EPYC).", "r²SCAN single point with band energies, 2 runs (10 atoms, 48 k-points): 14 s (bands at 29 k-points) and 15 s (bands at 30 k-points) on 4 vCPUs (Intel Xeon).", "r²SCAN+SOC single point with band energies (10 atoms, 48 k-points, with a search for the band edges over many further k-points): 16 s on 16 vCPUs (Intel Xeon).", "Together these used 12 vCPU-minutes."]}}